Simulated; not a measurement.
{"formula": "Cu9Ag", "space_group": "Cmmm", "property": "plasma frequency and Fermi velocity", "method": {"name": "r²SCAN", "program": "The DFT code and BoltzTraP2 26.3.1", "known_error": "In our tests on 28 metals, its plasma frequencies missed the measured ones by 13% in the median and were mostly too high, most of all in the magnets Fe and FeSn, at 1.7 and 2.6 times the measured."}, "notes": ["BoltzTraP2 interpolated the bands from 1833 irreducible k-points. The sums over the Fermi surface are at 300 K, without spin–orbit coupling. The plasma frequency is Drude's, unscreened. All electrons are taken to have one mean free path λ, which isn't calculated. Correlations that make electrons heavier are left out."], "values": {"plasma_frequency_eV": 8.44, "rms_fermi_velocity_1e5_m_per_s": 10.8, "resistivity_times_mean_free_path_1e-16_ohm_m2": 7.76, "lowest_plasma_frequency_eV": 8.36, "highest_plasma_frequency_eV": 8.54, "resistivity_times_mean_free_path_along_best_axis_1e-16_ohm_m2": 7.67, "resistivity_times_mean_free_path_along_worst_axis_1e-16_ohm_m2": 7.81}, "structure": {"cell": {"a": 3.663, "b": 18.127, "c": 3.625}, "sites": [["Cu", "2a", 0, 0, 0], ["Cu", "4i", 0, 0.2021, 0], ["Cu", "4i", 0, 0.3937, 0], ["Cu", "4j", 0, 0.1061, 0.5], ["Cu", "4j", 0, 0.298, 0.5], ["Ag", "2c", 0.5, 0, 0.5]], "relaxed_in": "r²SCAN", "starting_structure": "a calculated one from the Open Quantum Materials Database"}, "ground_state": {"method": "r²SCAN", "program": "dft", "energy_above_hull_meV_per_atom": 45, "magnetic_order": "none"}, "notes_on_the_results": {"notes": ["The plasma frequency is 8.54 eV along b, 8.43 along a and 8.36 along c, with a root mean square of 8.44. On their own k-mesh, these sums have 0.28 states per eV and atom at the Fermi level.", "The resistivity times λ is 7.67 × 10⁻¹⁶ Ω m² along b, 7.80 along a and 7.81 along c, with a harmonic mean of 7.76."]}, "run_times": {"this_property": ["r²SCAN single point with band energies, 9 runs (10 atoms, 432 k-points): from 14 s (bands at 320 k-points) to 54 s (bands at 307 k-points) on 16 vCPUs (Intel Xeon), summing to 3.8 min.", "BoltzTraP2, band interpolation and Boltzmann transport, 4 runs (10 atoms, 8 bands): from 12 s (125 irreducible k-points) to 35 s (1,833 irreducible k-points) on 4 vCPUs (AMD EPYC), summing to 83 s.", "Together these used 66 vCPU-minutes."]}}